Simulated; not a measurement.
{"formula": "HfAl2", "space_group": "P6_3/mmc", "property": "relaxed structure and formation energy", "method": {"name": "r²SCAN", "program": "dft", "known_error": "On alloys and other crystals with few anions or none in our tests, it missed measured formation enthalpies by 0.05 eV per atom and volumes by 1.5% on average."}, "notes": ["A learned potential took the relaxation's first steps, and DFT finished it. No distortion of lower symmetry was looked for, except any that an order of spins or orbitals brings, so the crystal may be unstable against one.", "The values with spin–orbit coupling rest on a further run, with no atom moved. All the others leave it out.", "The hull is built from a list of measured and predicted phases of these elements, in the same method. Most of those were relaxed by a learned potential and then loosely by DFT, which in a few left the potential's cell as it was.", "In our tests the cohesive energies of 22 transition metals missed by 0.4 eV per atom on average, and a compound carries its elements' errors in proportion.", "The states at the Fermi level are averaged over about 0.1 eV.", "A label such as Al1 counts that element's sites, in the structure's order.", "The formation energy is relative to hcp Hf and fcc Al."], "structure": {"cell": {"a": 5.232, "c": 8.645}, "sites": [["Hf", "4f", "1/3", "2/3", 0.0643], ["Al", "2a", 0, 0, 0], ["Al", "6h", 0.8292, 0.6584, 0.25]], "relaxed_in": "r²SCAN", "before_relaxation": {"source": "a calculated one from the Materials Project", "space_group": "P6_3/mmc", "cell": {"a": 5.221, "c": 8.656}, "sites": [["Hf", "4f", "1/3", "2/3", 0.0648], ["Al", "2a", 0, 0, 0], ["Al", "6h", 0.8293, 0.6586, 0.25]]}}, "values": {"formation_energy_eV_per_atom": -0.512, "energy_above_hull_meV_per_atom": 0, "cohesive_energy_eV_per_atom": 5.03, "band_gap_eV": 0.0, "states_at_fermi_level_per_eV_per_atom": 0.28, "unenhanced_sommerfeld_coefficient_mJ_per_K2_per_mol_of_atoms": 0.67, "density_g_per_cm3": 7.53, "volume_Å3_per_atom": 17.08, "magnetic_order": "none", "formation_energy_with_spin_orbit_eV_per_atom": -0.513, "band_gap_with_spin_orbit_eV": 0.0, "states_at_fermi_level_with_spin_orbit_per_eV_per_atom": 0.28, "dimensions_of_bonding": 3, "is_polar": false, "nearest_neighbours_Å": {"Al–Al": 2.55, "Hf–Al": 3.07}, "neighbours": {"Hf": "12 Al (9 at 3.07 and 3 at 3.09 Å) and 4 Hf (1 at 3.21 and 3 at 3.22 Å)", "Al1": "6 Al at 2.66 Å and 6 Hf at 3.07 Å [icosahedron]", "Al2": "6 Al (2 at 2.55, 2 at 2.66 and 2 at 2.68 Å) and 6 Hf (4 at 3.07 and 2 at 3.09 Å) [icosahedron]"}, "lowest_mixture_of_other_formulas": [{"formula": "Hf2Al3", "space_group": "Fdd2", "share_of_atoms": 0.556, "formation_energy_eV_per_atom": -0.48, "structure_is_from": "the Materials Project"}, {"formula": "HfAl3", "space_group": "I4/mmm", "share_of_atoms": 0.444, "formation_energy_eV_per_atom": -0.439, "structure_is_from": "the Materials Project"}], "energy_above_that_mixture_meV_per_atom": -50}, "measured": ["The measured melting point is 1923 K (quoted by Gilev et al., 2021).", "Measured: density 7.532 g/cm³ (X-ray)."], "notes_on_the_results": {"notes": ["Learned potentials relaxed some other structures of this formula and put them higher, and DFT didn't calculate them, so one may still be lower. The nearest are in space groups Cmmm and I4_1/amd, and are estimated to lie about 40 and 45 meV per atom higher.", "The relaxed crystal is itself among the listed phases, one from the Materials Project, and the Materials Project or the COD lists a sample in its space group.", "No lower state came from starting with parallel spins.", "It has no gap, as the valence and conduction bands overlap, by at least 0.47 eV.", "With spin–orbit coupling it has no gap, as the valence and conduction bands overlap by at least 0.46 eV. Without it there is none, as they overlap by at least 0.47 eV. The two overlaps come from different k-points, so a change in them needn't all be the coupling's."]}, "run_times": {"relaxation_and_ground_state": ["r²SCAN single point, 5 runs (12 atoms): from 11 s (196 k-points, light settings) to 42 s (196 k-points, spin-polarised, light settings) on 4 vCPUs (Intel Xeon), summing to 2.0 min.", "r²SCAN relaxation (12 atoms, 245 k-points, 6 steps): 14 s on 16 vCPUs (AMD EPYC).", "r²SCAN single point with band energies, 2 runs (12 atoms, 320 k-points): 13 s (bands at 125 k-points) and 27 s (bands at 318 k-points) on 16 vCPUs (AMD EPYC).", "r²SCAN single point with band energies (12 atoms, 320 k-points, bands at 14 k-points): 14 s on 4 vCPUs (Intel Xeon).", "r²SCAN single point with density of states (12 atoms, 144 k-points, 1,152-point k-mesh for the density of states): 29 s on 4 vCPUs (AMD EPYC).", "r²SCAN+SOC single point with density of states (12 atoms, 144 k-points, 1,152-point k-mesh for the density of states): 2.0 min on 16 vCPUs (AMD EPYC).", "r²SCAN+SOC single point with band energies (12 atoms, 144 k-points, bands at 11 k-points): 54 s on 16 vCPUs (AMD EPYC).", "Together these used 72 vCPU-minutes."]}}